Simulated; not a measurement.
{"formula": "C4H2BrIN2", "space_group": "Pnma", "property": "orbital make-up of the electronic states", "method": {"name": "r²SCAN+rVV10, with Löwdin's projections of the states", "program": "our DFT code", "known_error": "In our tests on 61 crystals, our DFT code and VASP agreed within 0.05 eV on a centre and 1 point on a share nine times in ten, but another choice of orbitals often changes a share by 10 to 60% of itself, and typically moves a centre by 0.1 eV, or by 0.3 for an early metal's d and 0.7 for a metal's p."}, "notes": ["Our DFT code projects the states on free atoms' orbitals, made orthogonal by Löwdin's method, and our own script averages over energy, so counts and shares are approximate.", "A shell's centre is the mean energy of the middle 80% of its filled states, over all its element's atoms, and its marks are the means around their 10% and 90% points. Its count includes its share of the bonds, so a formally empty shell has one too.", "Energies are from the valence-band top, and states are counted down to −12 eV. A shell may have gaps between its marks, so its centre is a mean and needn't be a level. Weight in a distant band can pull a mark far out, and the centre too.", "The shares of the highest filled and the lowest empty state are means over any states that are degenerate with them. Those within 0.3 eV can differ, since a flatter band nearby can outweigh that state.", "The rest of the states lies in shells that aren't named, such as most elements' outer s, or in no orbital, as between the atoms.", "These states are calculated without spin–orbit coupling, which would split Br 4p and I 5p.", "The remaining notes are on the crystal's structure and ground state.", "In a crystal of molecules, the gap in r²SCAN+rVV10 was typically 35 to 45% narrower than by G₀W₀ in our tests."], "caution": "Some of these results are doubtful; see the notes after them.", "structure": {"cell": {"a": 6.054, "b": 6.48, "c": 15.994}, "sites": [["C", "4c", 0.0182, 0.25, 0.0053], ["C", "4c", 0.1177, 0.25, 0.9271], ["C", "4c", 0.3467, 0.25, 0.9234], ["C", "4c", 0.3556, 0.25, 0.0646], ["H", "4c", 0.3393, 0.25, 0.4883], ["H", "4c", 0.4357, 0.25, 0.8646], ["N", "4c", 0.1393, 0.25, 0.0752], ["N", "4c", 0.4671, 0.25, 0.9933], ["I", "4c", 0.0501, 0.25, 0.3257], ["Br", "4c", 0.4453, 0.25, 0.6707]], "relaxed_in": "r²SCAN+rVV10", "starting_structure": "a measured one from the Crystallography Open Database"}, "values": {"filled_shells": {"C 2p": {"electrons_per_atom": 2.5, "centre_eV": -5.57, "lower_mark_eV": -10.2, "upper_mark_eV": -1.7}, "H 1s": {"electrons_per_atom": 0.7, "centre_eV": -6.58, "lower_mark_eV": -11.5, "upper_mark_eV": -3.4}, "N 2p": {"electrons_per_atom": 3.6, "centre_eV": -4.08, "lower_mark_eV": -10.0, "upper_mark_eV": -0.7}, "I 5p": {"electrons_per_atom": 4.9, "centre_eV": -1.41, "lower_mark_eV": -4.4, "upper_mark_eV": -0.3}, "Br 4p": {"electrons_per_atom": 5.0, "centre_eV": -2.51, "lower_mark_eV": -5.6, "upper_mark_eV": -0.8}}, "shares_within_0.3_eV_of_the_valence_band_top_percent": {"I 5p": 44, "N 2p": 22, "C 2p": 15, "Br 4p": 13, "H 1s": 1, "the rest": 5}, "shares_within_0.3_eV_of_the_conduction_band_bottom_percent": {"C 2p": 57, "N 2p": 35, "I 5p": 1, "the rest": 6}, "shares_of_the_highest_filled_state_percent": {"I 5p": 43, "C 2p": 26, "Br 4p": 24, "N 2p": 6, "the rest": 1}, "shares_of_the_lowest_empty_state_percent": {"C 2p": 56, "N 2p": 34, "I 5p": 3, "the rest": 8}}, "ground_state": {"method": "r²SCAN+rVV10", "program": "our DFT code", "energy_above_hull_meV_per_atom": 366, "magnetic_order": "none"}, "notes_on_the_results": {"notes": ["What a shell has below the lowest energy that is counted, as in the 2s bands of N, O and F, is left out, so its count can be short. That limit may run through a band here, so the marks and centres of C 2p and H 1s may depend on it.", "The remaining notes are on the crystal's structure and ground state.", "Its volume ends 6% smaller than in the measured structure from which it began. The calculation leaves out thermal and zero-point expansion."]}, "run_times": {"this_property": ["Our DFT code, r²SCAN+rVV10 single point with density of states (40 atoms, 48 k-points, 324-point k-mesh for the density of states): 78 s on 16 vCPUs (AMD EPYC)."]}}